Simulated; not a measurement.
{"formula": "Tl3AsO4", "space_group": "P6_3", "property": "large polarons", "method": {"name": "r²SCAN, by Fröhlich's model and Feynman's solution of it, from the band masses, the Born charges and the vibrations at Γ", "program": "dft", "known_error": "In our tests on six simple semiconductors and halides, the electrons' coupling lay within 20% of the value that follows from measurements in five (listed by Devreese, arXiv:cond-mat/0004497) and was half of it in CuCl (whose measured phonon we took from memory), and holes, edges of d or f bands and compounds of Pb, Bi or Po weren't tested."}, "notes": ["Spin–orbit coupling is left out. Where an edge is made of the levels of Tl or As, other than s levels, it can change that carrier's mass severalfold, and the other values change with the mass.", "Masses are in electron masses, at the polar phonons' energy from each band edge, and α is the Fröhlich coupling. The model leaves out short-range forces, which can trap a carrier whatever its α.", "Here k is in the reciprocal vectors of the cell that is given.", "The remaining notes are on the crystal's structure and ground state.", "The gap in r²SCAN is typically 20 to 30% too narrow, by our tests."], "values": {"electron_frohlich_coupling": 2.31, "electron_polaron_binding_meV": 65, "electron_polaron_mass_m_e": 0.62, "hole_frohlich_coupling": 4.48, "hole_polaron_binding_meV": 132, "hole_polaron_mass_m_e": 5.2, "mean_longitudinal_polar_phonon_meV": 27}, "structure": {"cell": {"a": 8.737, "c": 5.206}, "sites": [["Tl", "6c", 0.089, 0.3623, 0], ["As", "2b", "1/3", "2/3", 0.4849], ["O", "2b", "1/3", "2/3", 0.1552], ["O", "6c", 0.1249, 0.5253, 0.5853]], "relaxed_in": "r²SCAN", "starting_structure": "a calculated one from the Materials Project"}, "ground_state": {"method": "r²SCAN", "program": "dft", "energy_above_hull_meV_per_atom": 0, "magnetic_order": "none"}, "notes_on_the_results": {"notes": ["ε∞ is 4.25 and ε₀ is 12.1, and 1/ε∞ − 1/ε₀, as a mean over directions, is 0.150. The longitudinal polar modes that screen most lie between 7 and 100 meV. One mean stands for them only roughly.", "Electrons, at Γ: the conductivity mass is 0.39, and α uses ⟨√m⟩² = 0.39. Summed over the polar modes, α is 2.31, and with a mean phonon of 27 meV the length √(ħ/2mω) is 18.8 Å. The polaron is bound by 65.1 meV, and its mass is 0.62.", "Holes, at a point near k = (0.33, 0.07, 0): the conductivity mass is 1.4, and α uses ⟨√m⟩² = 1.5. Summed over the polar modes, α is 4.48, and with a mean phonon of 28 meV the length √(ħ/2mω) is 9.5 Å. The polaron is bound by 132 meV, and its mass is 5.2."]}, "run_times": {"this_property": ["r²SCAN DFPT Γ-point phonons, permittivity and Born charges with their ground state (16 atoms, 45 k-points, further k-points of its own for the field's response): 57 s on 16 vCPUs (AMD EPYC).", "r²SCAN single point with band energies, 2 runs (16 atoms, 45 k-points): 15 s (bands at 49 k-points) and 26 s (bands at 197 k-points) on 16 vCPUs (AMD EPYC).", "r²SCAN single point with band energies, 3 runs (16 atoms, 45 k-points): from 13 s (bands at 1 k-point) to 25 s (bands at 21 k-points) on 4 vCPUs (AMD EPYC), summing to 59 s.", "Together these used 30 vCPU-minutes."]}}